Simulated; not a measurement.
{"formula": "NiSiF6", "space_group": "R-3", "property": "effective masses", "method": {"name": "r²SCAN+U without spin–orbit coupling or phonons, as the bare bands' conductivity masses, averaged over each edge's carriers at 300 K", "program": "The DFT code and BoltzTraP2 26.3.1"}, "notes": ["A carrier's mass is the harmonic mean over directions.", "The distance to the next band is the least at one k-point, among the states within 0.1 eV of the edge.", "A density-of-states mass is that of one band with both spins which would hold as many carriers.", "The moments are held in their order, which a real crystal may have lost at 300 K. Another order, even of nearly the same energy, can halve or double a heavy mass.", "These masses can depend strongly on the U, and with the same U two codes differed by a quarter in one of our tests. Real carriers in such a crystal may hop as small polarons, which are left out.", "Coordinates of k are in the reciprocal axes of the conventional cell.", "The remaining notes are on the crystal's structure and ground state.", "In our tests on five chlorides and bromides, the gap in r²SCAN with a U was up to 1.5 eV too narrow. We have tested no fluoride, whose gap may be several eV too narrow.", "r²SCAN+U can choose the wrong magnetic order, or give one to a crystal that really has none."], "caution": "Some of these results are doubtful; see the notes after them.", "structure": {"cell": {"a": 4.828, "c": 12.817}, "sites": [["Ni", "3a", 0, 0, 0], ["Si", "3b", 0, 0, 0.5], ["F", "18f", 0.0329, 0.397, 0.2428]], "relaxed_in": "r²SCAN+U (U = 2.4 eV on Ni)", "starting_structure": "a calculated one from the Alexandria database"}, "values": {"electron_mass_mₑ": 10, "electron_masses_by_direction_mₑ": {"in the ab plane": 13, "along c": 7.5}, "electron_density_of_states_mass_mₑ": 11, "effective_density_of_conduction_states_at_300_K_per_cm3": 8.6e+20, "conduction_bottom_at": "zone-boundary point k = (0, 0.5, 1)", "distance_to_the_next_conduction_band_of_its_spin_eV": 0.05, "distance_to_the_conduction_bottom_of_the_other_spin_eV": 1.77, "hole_mass_mₑ": 6.2, "hole_masses_by_direction_mₑ": {"in the ab plane": 6.8, "along c": 5.2}, "hole_density_of_states_mass_mₑ": 7.7, "effective_density_of_valence_states_at_300_K_per_cm3": 5.4e+20, "valence_top_at": "zone-boundary point k = (0, 0.5, 1)", "distance_to_the_next_valence_band_of_its_spin_eV": 0.08, "distance_to_the_valence_top_of_the_other_spin_eV": 0.38}, "ground_state": {"method": "r²SCAN+U", "program": "dft", "energy_above_hull_meV_per_atom": 0, "magnetic_order": "ferromagnetic", "kind_of_order_is_decided_in_this_method": false}, "notes_on_the_results": {"notes": ["The remaining notes are on the crystal's structure and ground state.", "The magnetic order is undecided, since the lowest states are too close to rank with confidence.", "The gap depends on the order: in r²SCAN+U and on the same k-points, another state, with opposed spins and no net moment, has a gap that is 0.18 eV wider."], "on_the_method": {"known_error": "We have no test on magnets or on bands as narrow as its electrons' and holes', whose masses depend strongly on the functional and the U, and whose real carriers often hop as small polarons."}}, "run_times": {"this_property": ["r²SCAN+U single point with band energies, 4 runs (8 atoms, 8×8×8 k-mesh, spin-polarised): from 8 s (bands at 320 k-points) to 15 s (bands at 273 k-points) on 16 vCPUs (AMD EPYC), summing to 41 s.", "BoltzTraP2, band interpolation and Boltzmann transport (8 atoms, 7 bands, 374 irreducible k-points): 8 s on 4 vCPUs (Intel Xeon).", "Together these used 11 vCPU-minutes."]}}